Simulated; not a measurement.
{"formula": "LaSe2", "space_group": "P2_1/c", "property": "Seebeck coefficient against doping and temperature", "of": {"carriers": "holes"}, "method": {"name": "Boltzmann equation at a constant relaxation time, on r²SCAN's bands with spin–orbit coupling and without rVV10", "program": "The DFT code and BoltzTraP2 26.3.1", "known_error": "In our tests on 18 doped crystals with gaps under 1 eV in r²SCAN, it missed 76 measured coefficients by 24 μV/K in the median, and nine in ten by under 100. Our checks add no k-points between the lines that a note describes, so a value can occasionally be off by several times what they show, above all where many bands cross near an edge, as in a supercell."}, "notes": ["Each mass is that of one parabolic band with as many holes and the same conductivity or Seebeck coefficient. Those are of the holes alone, and count the undoped crystal's own among them.", "While one sign of carrier conducts, the coefficient depends on how the relaxation time changes with energy, and not on its length. The second set of values has scattering in proportion to the density of states, which in doped crystals missed measurements by more, nearly always falling short, and sometimes had the wrong sign.", "The highest power factor is sought among the dopings of 10¹⁷ to 10²¹ per cm³ that give the coefficient the carriers' own sign, and leave the Fermi level within 0.5 eV of the gap.", "Doping only moves the Fermi level in the static crystal's bands, which is crude at 10²¹ per cm³. Phonon drag and polarons are left out, and whether the crystal can be so doped or so heated isn't calculated."], "caution": "Some of these results are doubtful; see the notes after them.", "values": {"net_doping_per_cm3": [1e+18, 1e+19, 1e+20, 1e+21], "seebeck_coefficient_microvolt_per_K": {"300 K": [563, 365, 170, 24], "600 K": [456, 423, 228, 49], "900 K": [202, 359, 259, 72]}, "seebeck_coefficient_with_scattering_by_density_of_states_microvolt_per_K": {"300 K": [539, 343, 161, 17], "600 K": [null, 399, 219, 33], "900 K": [-118, 138, 242, 49]}, "seebeck_coefficient_by_axis_microvolt_per_K": {"best conducting": {"300 K": [563, 365, 169, 22], "600 K": [509, 422, 226, 45], "900 K": [294, 388, 256, 66]}, "second": {"300 K": [564, 366, 172, 28], "600 K": [442, 426, 231, 54], "900 K": [182, 355, 264, 79]}, "third": {"300 K": [null, null, null, null], "600 K": [null, null, null, null], "900 K": [null, null, null, null]}}, "conductivity_over_relaxation_time_1e18_per_ohm_m_s": {"300 K": [0.1, 1.0, 10, 92], "600 K": [0.15, 1.0, 10, 89], "900 K": [0.78, 1.3, 9.8, 85]}, "conductivity_over_relaxation_time_by_axis_1e18_per_ohm_m_s": {"best conducting": {"300 K": [0.2, 2.0, 20, 180], "600 K": [0.28, 2.0, 20, 170], "900 K": [1.3, 2.4, 19, 160]}, "second": {"300 K": [0.1, 1.0, 10, 99], "600 K": [0.15, 1.0, 10, 97], "900 K": [0.85, 1.4, 10, 94]}, "third": {"300 K": [null, null, null, null], "600 K": [null, null, null, null], "900 K": [0.18, null, null, null]}}, "undoped_seebeck_coefficient_microvolt_per_K": {"300 K": 296, "600 K": 206, "900 K": 166}, "undoped_seebeck_coefficient_with_scattering_by_density_of_states_microvolt_per_K": {"300 K": -549, "600 K": -242, "900 K": -143}, "undoped_seebeck_coefficient_by_axis_microvolt_per_K": {"best conducting": {"300 K": 526, "600 K": 339, "900 K": 266}, "second": {"300 K": null, "600 K": 173, "900 K": 144}, "third": {"300 K": null, "600 K": -482, "900 K": -363}}, "undoped_conductivity_over_relaxation_time_1e18_per_ohm_m_s": {"300 K": 0.00041, "600 K": 0.1, "900 K": 0.76}, "undoped_conductivity_over_relaxation_time_by_axis_1e18_per_ohm_m_s": {"best conducting": {"300 K": 0.00069, "600 K": 0.17, "900 K": 1.3}, "second": {"300 K": 0.00044, "600 K": 0.11, "900 K": 0.83}, "third": {"300 K": 0.00012, "600 K": 0.027, "900 K": 0.2}}, "undoped_carriers_of_each_sign_per_cm3": {"300 K": 2500000000000000.0, "600 K": 6e+17, "900 K": 4.7e+18}, "fermi_level_below_the_valence_band_top_eV": {"300 K": [-0.1, -0.04, 0.03, 0.27], "600 K": [-0.24, -0.13, 0.0, 0.27], "900 K": [-0.29, -0.23, -0.05, 0.26]}, "conductivity_mass_in_electron_masses": {"300 K": [0.28, 0.28, 0.27, 0.31], "600 K": [0.28, 0.28, 0.28, 0.32], "900 K": [0.29, 0.29, 0.29, 0.33]}, "seebeck_mass_in_electron_masses": {"300 K": [1.7, 1.7, 1.6, 0.79], "600 K": [1.4, 1.4, 1.3, 0.82], "900 K": [1.2, 1.2, 1.1, 0.83]}, "highest_power_factor_over_relaxation_time_1e10_W_per_m_K2_s": {"300 K": 30, "600 K": 57, "900 K": 79}, "doping_at_that_power_factor_per_cm3": {"300 K": 1e+20, "600 K": 2e+20, "900 K": 3e+20}, "seebeck_coefficient_at_that_power_factor_microvolt_per_K": {"300 K": 164, "600 K": 172, "900 K": 174}, "gap_of_these_bands_eV": 0.46}, "structure": {"cell": {"a": 8.585, "b": 4.262, "c": 8.516, "beta": 90.16}, "sites": [["La", "4e", 0.2236, 0.2211, 0.3727], ["Se", "4e", 0.1344, 0.7418, 0.1253], ["Se", "4e", 0.4978, 0.6762, 0.384]], "relaxed_in": "r²SCAN+rVV10", "starting_structure": "a calculated one from the Materials Project"}, "ground_state": {"method": "r²SCAN+rVV10", "program": "dft", "energy_above_hull_meV_per_atom": 0, "magnetic_order": "none"}, "notes_on_the_results": {"notes": ["The undoped crystal's own electrons and holes change the coefficient by 10 μV/K or more up to 10¹⁸ per cm³ at 600 K and up to 10¹⁹ at 900 K, and the second set's often at heavier doping and lower temperature too. Those values hang on the gap, and on giving electrons and holes the same relaxation time. r²SCAN usually makes a gap too narrow. HSE06 gives these bands a gap of 0.66 eV.", "The bands have a gap of 0.46 eV, against a gap of 0.48 eV without spin–orbit coupling. r²SCAN puts empty f bands too low and filled ones too high, so these results would be unreliable if the narrow f bands of La lay near a band edge, which this calculation doesn't tell.", "Within 0.3 eV of their top, the valence bands have maxima at the zone-boundary point k = (0.5, 0.5, −0.5) (one valley) and at the zone-boundary point k = (0.5, 0.5, −0.5) (one valley, 0.02 eV lower). Here k is in the reciprocal axes of the conventional cell. Valleys with a barrier of under 15 meV between them count as one. Where two bands cross, the interpolation can make the crossing look like a valley.", "The sums count the calculated bands' states within 1.2 eV of the band edges, with BoltzTraP2's limit on the Fermi function's argument (fd._FD_XMAX) set to 60. For the second set, our script finds the mean squared velocity at each energy in bins of 0.005 meV, on up to eight randomly shifted k-meshes.", "BoltzTraP2 interpolated the bands from 1,158 k-points that symmetry leaves distinct, and misses further points near the edges by about 3 meV. The crystal's lattice planes lie up to 8.6 Å apart, so each k-point near a band edge was put on a line of 12 across the zone, at right angles to those planes. As a check, the sums were repeated with lines of half as many, and with a Fourier series that is smoother from one line to the next, each time with other random shifts. That changes the given tables of Seebeck coefficients and conductivities by 5% or less, with a coefficient's size taken as at least 86 μV/K and at most 500. Any that it changes by over 5%, or doesn't give, is null, as is an axis's coefficient wherever its conductivity is. So is any mass or power factor that rests on one, or itself changes by over 10%, or whose best doping isn't settled.", "The undoped values hang on the gap, and the coefficient above all on the assumption that electrons and holes have the same relaxation time. At 300, 600 and 900 K the two sets disagree even in its sign, so the bands alone don't settle it. At 300 K they hold only for a perfect crystal, since a real one's defects can outnumber so few carriers.", "The values without an axis are for grains of all orientations side by side. In so low a symmetry the axes are the conductivity's principal ones, which are found anew at each doping and temperature. It can conduct under 5% as well along the third as it does at best, so the coefficient there is of little use, and a few carriers of the other sign can set it.", "The remaining notes are on the crystal's structure and ground state.", "In r²SCAN+rVV10, a gap as narrow as this crystal's is often half the real one, or less."]}, "run_times": {"this_property": ["r²SCAN single point, 2 runs (12 atoms): 10 s (36 k-points) and 18 s (108 k-points) on 4 vCPUs (AMD EPYC).", "r²SCAN single point with band energies (12 atoms, 72 k-points, bands at 147 k-points): 20 s on 16 vCPUs (AMD EPYC).", "r²SCAN single point with band energies, 2 runs (12 atoms, 72 k-points): 17 s (bands at 15 k-points) and 19 s (bands at 31 k-points) on 4 vCPUs (AMD EPYC).", "r²SCAN+SOC single point with band energies, 8 runs (12 atoms, 72 k-points): from 35 s (bands at 35 k-points) to 2.0 min (bands at 229 k-points) on 16 vCPUs, summing to 11 min.", "BoltzTraP2, band interpolation and Boltzmann transport, 3 runs (12 atoms, 7 bands): from 19 s to 44 s (both of those: 1,158 irreducible k-points) on 4 vCPUs (AMD EPYC), summing to 99 s.", "BoltzTraP2, band interpolation and search for valleys (12 atoms, 7 bands, 706 irreducible k-points): 11 s on 4 vCPUs (AMD EPYC).", "Together these used 3.3 vCPU-hours."]}}